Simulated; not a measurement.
{"formula": "Sr3InTi2O9", "space_group": "P-3m1", "property": "plasma frequency and Fermi velocity", "method": {"name": "r²SCAN", "program": "The DFT code and BoltzTraP2 26.3.1", "known_error": "In our tests on 28 metals, its plasma frequencies missed the measured ones by 13% in the median and were mostly too high, most of all in the magnets Fe and FeSn, at 1.7 and 2.6 times the measured."}, "notes": ["BoltzTraP2 interpolated the bands from 885 irreducible k-points. The sums over the Fermi surface are at 300 K, without spin–orbit coupling. The plasma frequency is Drude's, unscreened. All electrons are taken to have one mean free path λ, which isn't calculated. Correlations that make electrons heavier are left out.", "These are the figures of the magnetic order that is given, and can change much with that order.", "The remaining notes are on the crystal's structure and ground state.", "r²SCAN can give a metal moments that are too large, or that the real one lacks, and can choose the wrong order."], "caution": "The crystal's structure or ground state is in some doubt; see the notes after the results.", "values": {"plasma_frequency_eV": 1.52, "rms_fermi_velocity_1e5_m_per_s": 1.98, "resistivity_times_mean_free_path_1e-16_ohm_m2": 45.0, "lowest_plasma_frequency_eV": 1.37, "highest_plasma_frequency_eV": 1.59, "resistivity_times_mean_free_path_along_best_axis_1e-16_ohm_m2": 41.6, "resistivity_times_mean_free_path_along_worst_axis_1e-16_ohm_m2": 53.9, "spin_polarisation_of_current_percent": -99}, "structure": {"cell": {"a": 5.652, "c": 6.956}, "sites": [["Sr", "1a", 0, 0, 0], ["Sr", "2d", "1/3", "2/3", 0.3244], ["In", "1b", 0, 0, 0.5], ["Ti", "2d", "1/3", "2/3", 0.8314], ["O", "3e", 0.5, 0, 0], ["O", "6i", 0.1729, 0.8271, 0.68]], "relaxed_in": "r²SCAN", "starting_structure": "a calculated one from the Alexandria database"}, "ground_state": {"method": "r²SCAN", "program": "dft", "energy_above_hull_meV_per_atom": 78, "magnetic_order": "ferromagnetic", "kind_of_order_is_decided_in_this_method": false}, "notes_on_the_results": {"notes": ["The plasma frequency is 1.59 eV in the ab plane and 1.37 along c, with a root mean square of 1.52.", "The resistivity times λ is 41.6 × 10⁻¹⁶ Ω m² in the ab plane and 53.9 along c, with a harmonic mean of 45.0.", "The mean plasma frequency is 0.13 eV for the majority spin and 1.52 eV for the minority spin, which add in squares. In these sums the two spins have 0.01 and 0.28 states per eV and atom, with root-mean-square velocities of 0.84 and 2.01 × 10⁵ m/s. With one relaxation time, the current's spin polarisation is 99%, in favour of the minority spin.", "The remaining notes are on the crystal's structure and ground state.", "The magnetic order is undecided, since the lowest states are too close to rank with confidence.", "The ground state's Fermi level lies about 0.3 eV below a gap of about 3.1 eV, with 1 hole between them for every 15 atoms. The crystal's carriers and moments are those of holes in its anions' p bands. A functional without exact exchange spreads such holes too far, and so can a hybrid on the same symmetric structure. A real crystal would probably trap them, on single anions or in bonds between two, and not be a magnetic metal."]}, "run_times": {"this_property": ["r²SCAN single point with band energies, 8 runs (15 atoms, 525 k-points, spin-polarised): from 19 s (bands at 55 k-points) to 44 s (bands at 320 k-points) on 16 vCPUs (AMD EPYC), summing to 4.1 min.", "BoltzTraP2, band interpolation and Boltzmann transport, 4 runs (15 atoms, 14 bands): from 5 s (55 irreducible k-points) to 9 s (885 irreducible k-points) on 4 vCPUs (AMD EPYC), summing to 24 s.", "Together these used 67 vCPU-minutes."]}}